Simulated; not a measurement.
{"formula": "C7H4O3Pb", "space_group": "P2_1/c", "property": "band gap", "method": {"name": "HSE06, without phonons or spin–orbit coupling, but for the values that name the coupling", "program": "dft", "known_error": "In our tests on 150 semiconductors to which it gave 1 to 4 eV, HSE06 missed the measured gap by 0.3 eV on average, and was up to about 1 eV too narrow in ionic ones."}, "notes": ["HSE06's band edges were sought on its k-mesh, at points where the ground state's bands lie at or near their edges, and where its own levels pointed to a narrower gap. So a place that symmetry doesn't fix is usually taken from those bands, and is only rough.", "The change that spin–orbit coupling makes to the gap is from HSE06 made self-consistent with it.", "Coordinates of k are in the reciprocal axes of the conventional cell."], "structure": {"cell": {"a": 5.662, "b": 18.316, "c": 6.898, "beta": 111.57}, "sites": [["Pb", "4e", 0.1577, 0.0484, 0.324], ["H", "4e", 0.0666, 0.7589, 0.5191], ["H", "4e", 0.2477, 0.6671, 0.798], ["H", "4e", 0.3361, 0.6576, 0.3558], ["H", "4e", 0.3895, 0.2537, 0.2087], ["C", "4e", 0.0476, 0.666, 0.6999], ["C", "4e", 0.0545, 0.217, 0.9562], ["C", "4e", 0.1025, 0.1108, 0.762], ["C", "4e", 0.3113, 0.2143, 0.0841], ["C", "4e", 0.3653, 0.1096, 0.8875], ["C", "4e", 0.4576, 0.5562, 0.6475], ["C", "4e", 0.4632, 0.1606, 0.0488], ["O", "4e", -0.0065, 0.0622, 0.6129], ["O", "4e", 0.2551, 0.539, 0.5033], ["O", "4e", 0.4893, 0.0296, 0.6694]], "relaxed_in": "r²SCAN+rVV10", "starting_structure": "a measured one from the Crystallography Open Database"}, "values": {"band_gap_eV": 3.59, "gap_type": "indirect", "valence_top_at": "near k = (0.01, 0, 0.39)", "conduction_bottom_at": "Γ", "least_direct_gap_eV": 3.68, "least_direct_gap_at": "near k = (0.05, 0, −0.21)", "band_gap_with_spin_orbit_eV": 3.55, "least_direct_gap_with_spin_orbit_eV": 3.63}, "ground_state": {"method": "r²SCAN+rVV10", "program": "dft", "energy_above_hull_meV_per_atom": 166, "band_gap_eV": 2.89, "band_gap_with_spin_orbit_eV": 2.85, "magnetic_order": "none"}, "notes_on_the_results": {"notes": ["The remaining notes are on the crystal's structure and ground state.", "Its volume ends 5% smaller than in the measured structure from which it began. The calculation leaves out thermal and zero-point expansion."]}, "run_times": {"this_property": ["HSE06 single point with band energies (60 atoms, 16 k-points, bands at 6 k-points): 44 s on 32 vCPUs (AMD EPYC).", "HSE06 single point with band energies (60 atoms, 9 k-points, bands at 2 k-points): 30 s on 16 vCPUs (AMD EPYC).", "HSE06+SOC single point with band energies (60 atoms, 9 k-points, bands at 2 k-points): 2.0 min on 32 vCPUs (AMD EPYC).", "Together these used 95 vCPU-minutes."]}}